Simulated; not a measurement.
{"formula": "Ag2In2Bi", "space_group": "P4/mbm", "property": "plasma frequency and Fermi velocity", "method": {"name": "r²SCAN", "program": "The DFT code and BoltzTraP2 26.3.1", "known_error": "In our tests on 28 metals, its plasma frequencies missed the measured ones by 13% in the median and were mostly too high, most of all in the magnets Fe and FeSn, at 1.7 and 2.6 times the measured."}, "notes": ["BoltzTraP2 interpolated the bands from 1482 irreducible k-points. The sums over the Fermi surface are at 300 K, without spin–orbit coupling. The plasma frequency is Drude's, unscreened. All electrons are taken to have one mean free path λ, which isn't calculated. Correlations that make electrons heavier are left out."], "values": {"plasma_frequency_eV": 6.4, "rms_fermi_velocity_1e5_m_per_s": 10.2, "resistivity_times_mean_free_path_1e-16_ohm_m2": 12.8, "lowest_plasma_frequency_eV": 5.95, "highest_plasma_frequency_eV": 7.21, "resistivity_times_mean_free_path_along_best_axis_1e-16_ohm_m2": 10.2, "resistivity_times_mean_free_path_along_worst_axis_1e-16_ohm_m2": 14.6}, "structure": {"cell": {"a": 8.208, "c": 3.475}, "sites": [["Ag", "4g", 0.1242, 0.6242, 0], ["In", "4h", 0.3285, 0.8285, 0.5], ["Bi", "2a", 0, 0, 0]], "relaxed_in": "r²SCAN", "starting_structure": "a calculated one from the Alexandria database"}, "ground_state": {"method": "r²SCAN", "program": "dft", "energy_above_hull_meV_per_atom": 143, "magnetic_order": "none"}, "notes_on_the_results": {"notes": ["The plasma frequency is 5.95 eV in the ab plane and 7.21 along c, with a root mean square of 6.40. On their own k-mesh, these sums have 0.35 states per eV and atom at the Fermi level.", "The resistivity times λ is 14.6 × 10⁻¹⁶ Ω m² in the ab plane and 10.2 along c, with a harmonic mean of 12.8."]}, "run_times": {"this_property": ["r²SCAN single point with band energies (10 atoms, 192 k-points, bands at 45 k-points): 26 s on 4 vCPUs (Intel Xeon).", "r²SCAN single point with band energies, 9 runs (10 atoms, 192 k-points): from 6 s (bands at 240 k-points) to 53 s (bands at 741 k-points) on 16 vCPUs, summing to 2.6 min.", "BoltzTraP2, band interpolation and Boltzmann transport, 5 runs (10 atoms): from 10 s (6 bands, 45 irreducible k-points) to 20 s (7 bands, 1,482 irreducible k-points) on 4 vCPUs (AMD EPYC), summing to 63 s.", "Together these used 48 vCPU-minutes."]}}